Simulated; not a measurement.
{"formula": "Hf2ZnAl3", "space_group": "P6_3/mmc", "property": "Bader charges", "method": {"name": "r²SCAN, with Bader's analysis of the density", "program": "our DFT code", "known_error": "In our tests on over 100 crystals, our DFT code's and VASP's mean charges of an element differed by 0.01 e in the median, and by about 0.3 e at most, in perchlorates, where our DFT code's match a calculation with all the electrons."}, "notes": ["A Bader charge is not an oxidation state: in a salt it's usually smaller, and in an alloy it also counts how the atoms share the space.", "Our own script averages the atoms' charges, and gives any maximum of the density on a bond between two like atoms of a non-metal or metalloid to those atoms.", "Electrons between the atoms, as in an electride, count as an atom's unless the density has a maximum there.", "The values leave out spin–orbit coupling."], "structure": {"cell": {"a": 5.248, "c": 8.457}, "sites": [["Hf", "4f", "1/3", "2/3", 0.0683], ["Zn", "2a", 0, 0, 0], ["Al", "6h", 0.8295, 0.659, 0.25]], "relaxed_in": "r²SCAN", "starting_structure": "a calculated one from the Alexandria database"}, "values": {"mean_charges_e": {"Hf": 0.94, "Zn": -1.24, "Al": -0.21}, "mean_basin_volumes_Å3": {"Hf": 17.2, "Zn": 19.1, "Al": 15.8}}, "ground_state": {"method": "r²SCAN", "program": "our DFT code", "energy_above_hull_meV_per_atom": 20, "magnetic_order": "none"}, "repeats": [{"of": "Bader's analysis", "report": ["The program critic2 divided VASP's r²SCAN density of our DFT code's structure among the atoms by Bader's method.", "Bader charges, in e, as each element's mean: Hf +0.92, Zn −1.29 and Al −0.18."]}], "notes_on_the_results": {"notes": ["The remaining notes are on the crystal's structure and ground state.", "The crystal lies 20 meV per atom above another structure of this formula, one from the Materials Project in space group R-3m."]}, "run_times": {"this_property": ["Our DFT code, r²SCAN single point with Bader charges (12 atoms, 600 k-points): 32 s on 4 vCPUs (AMD EPYC)."]}}